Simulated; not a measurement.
{"formula": "Ca2CrF6", "space_group": "P2_1/c", "property": "refractive index and optical absorption", "method": {"name": "r²SCAN+U by independent particles, moved to HSE06's gap, without excitons, local fields, phonons or spin–orbit coupling", "program": "dft", "known_error": "We have no test on magnets, and in our tests on 54 other crystals with direct gaps over 1.2 eV, it missed the refractive index measured below the gap by 3% on average."}, "notes": ["In a magnet one shift for all transitions is crude, and those within an ion's own shell, which colour many such crystals, are missing.", "The onsets share the error of HSE06's gap. In our tests on 44 magnetic insulators of 3d metals, HSE06 missed the measured gap, mostly an edge of absorption, by 0.7 eV on average, and was usually too wide.", "Coordinates of k are in the reciprocal axes of the conventional cell.", "The remaining notes are on the crystal's structure and ground state.", "In our tests on five chlorides and bromides, the gap in r²SCAN with a U was up to 1.5 eV too narrow. We have tested no fluoride, whose gap may be several eV too narrow.", "r²SCAN+U can choose the wrong magnetic order, or give one to a crystal that really has none."], "caution": "Some of these results are doubtful; see the notes after them.", "structure": {"cell": {"a": 5.729, "b": 5.479, "c": 10.597, "beta": 118.27}, "sites": [["Ca", "4e", 0.3161, 0.0499, 0.8042], ["Cr", "2a", 0, 0, 0], ["F", "4e", 0.0176, 0.1601, 0.1749], ["F", "4e", 0.3259, 0.1602, 0.018], ["F", "4e", 0.3351, 0.7289, 0.1622]], "relaxed_in": "r²SCAN+U (U = 1 eV on Cr)", "starting_structure": "a calculated one from the Alexandria database"}, "values": {"refractive_index_at_long_wavelengths": 1.41, "electronic_permittivity": 2.0, "refractive_index_at_589_nm": 1.42, "refractive_index_at_589_nm_by_polarisation": {"along b": 1.41, "nearly perpendicular to the ab plane": 1.42, "at 6° from a": 1.43}, "birefringence_at_long_wavelengths": 0.017, "birefringence_at_589_nm": 0.017, "abbe_number": 78, "onset_of_direct_absorption_at_1_per_μm_eV": 5.86, "onset_above_band_gap_eV": 1.87, "onset_of_direct_absorption_at_10_per_μm_eV": 9.35, "direct_absorption_at_589_nm_per_μm": 0, "efficiency_of_an_ideal_solar_cell_0.5_μm_thick_by_direct_absorption_percent": 0.0}, "ground_state": {"method": "r²SCAN+U", "program": "dft", "energy_above_hull_meV_per_atom": 113, "magnetic_order": "ferromagnetic", "kind_of_order_is_decided_in_this_method": false}, "notes_on_the_results": {"notes": ["Every transition is moved up by 1.55 eV, which makes the least direct gap 3.99 eV, as in HSE06. That is also its band gap, to within 0.02 eV.", "The transition across r²SCAN+U's least direct gap, at the zone-boundary point k = (0.5, 0, 0), is forbidden or nearly so: its Kane energy 2|p|²/m is under 0.01 eV. No transition at that point up to 3.0 eV higher has a mean Kane energy of 1 eV.", "Direct absorption that is under 1 per μm, but can still matter in a thick piece, begins at the least direct gap of 3.99 eV.", "Some polarisation reaches 1 per μm at 5.06 eV, but from 5.17 to 5.32 eV none does, and only at 6.67 eV do they all. The first polarisation lies at 45° from c and the last at 6° from a, 67° apart. In between, the strongest absorption falls back to 0.62 per μm, at 6.45 eV.", "Up to 11 eV, the mean ε₂, smoothed by 0.1 eV, has peaks of 0.96 at 9.9 eV and 1.3 at 10.7 eV.", "A weaker band lies below the main absorption, and the onset at 1 per μm may be either's.", "The remaining notes are on the crystal's structure and ground state.", "The magnetic order is undecided, since the lowest states are too close to rank with confidence."]}, "run_times": {"this_property": ["HSE06 single point with band energies (18 atoms, 24 k-points, bands at 6 k-points, spin-polarised): 68 s on 16 vCPUs (Intel Xeon).", "r²SCAN+U single point with independent-particle optics (18 atoms, 144 k-points, 170 bands, k·p interpolation between the k-points, spin-polarised): 70 s on 16 vCPUs (Intel Xeon).", "r²SCAN+U single point with independent-particle optics (18 atoms, 144 k-points, 1 k-point for the optics, 58 empty bands, spin-polarised): 73 s on 16 vCPUs (Intel Xeon).", "Together these used 56 vCPU-minutes."]}}